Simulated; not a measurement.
{"formula": "Al2TiBr8", "space_group": "Pnnm", "property": "effective masses", "method": {"name": "r²SCAN+U+rVV10 without spin–orbit coupling or phonons, as the bare bands' conductivity masses, averaged over each edge's carriers at 300 K", "program": "The DFT code and BoltzTraP2 26.3.1"}, "notes": ["A carrier's mass is the harmonic mean over directions.", "The distance to the next band is the least at one k-point, among the states within 0.1 eV of the edge.", "The masses are averaged over magnetic domains.", "The moments are held in their order, which a real crystal may have lost at 300 K. Another order, even of nearly the same energy, can halve or double a heavy mass.", "Values are capped at 50 mₑ. A heavier mass is only rough, and the interpolation's noise can make it far too light.", "These masses can depend strongly on the U, and with the same U two codes differed by a quarter in one of our tests. Real carriers in such a crystal may hop as small polarons, which are left out.", "The remaining notes are on the crystal's structure and ground state.", "In our tests on five chlorides and bromides, the gap in r²SCAN with a U was up to 1.5 eV too narrow.", "r²SCAN+U+rVV10 can choose the wrong magnetic order, or give one to a crystal that really has none."], "caution": "Some of these results are doubtful; see the notes after them.", "values": {"electron_mass_mₑ": 25, "electron_masses_by_direction_mₑ": {"along b": 15, "along c": 31, "along a": 50}, "electron_density_of_states_mass_mₑ": 9.8, "effective_density_of_conduction_states_at_300_K_per_cm3": 7.7e+20, "distance_to_the_next_conduction_band_of_its_spin_eV": 0.0, "hole_mass_mₑ": "over 50", "hole_masses_by_direction_mₑ": {"along b": "over 50", "along a": "over 50", "along c": "over 50"}, "hole_density_of_states_mass_mₑ": 13, "effective_density_of_valence_states_at_300_K_per_cm3": 1.2e+21, "distance_to_the_next_valence_band_of_its_spin_eV": 0.0}, "structure": {"cell": {"a": 6.307, "b": 13.265, "c": 8.046}, "sites": [["Al", "4g", 0.3974, 0.1786, 0], ["Ti", "2a", 0, 0, 0], ["Br", "4g", 0.2323, 0.8247, 0], ["Br", "4g", 0.2803, 0.3398, 0], ["Br", "8h", 0.2376, 0.5874, 0.2747]], "relaxed_in": "r²SCAN+U+rVV10 (U = 1.4 eV on Ti)", "starting_structure": "a measured one from the Crystallography Open Database"}, "ground_state": {"method": "r²SCAN+U+rVV10", "program": "dft", "energy_above_hull_meV_per_atom": 0, "magnetic_order": "antiferromagnetic"}, "notes_on_the_results": {"notes": ["Holes: 55 mₑ along b, 60 along a and 120 along c, with a harmonic mean of 69. Their density-of-states mass, with all bands and valleys, is 13.3 mₑ. At the edge's own wavevector, the next band of its spin lies 0.04 eV lower. Among the states within 0.1 eV of the edge, that vertical distance falls to zero.", "The magnetic cell is twice as large as the crystal's primitive cell. That folds the bands, so the next band can be the same one, brought from another wavevector.", "The remaining notes are on the crystal's structure and ground state.", "The crystal's relaxation began in space group Pnn2 with 22 atoms in the primitive cell, and ended within 0.03 Å of the higher symmetry of space group Pnnm."], "on_the_method": {"known_error": "We have no test on magnets or on bands as narrow as its electrons' and holes', whose masses depend strongly on the functional and the U, and whose real carriers often hop as small polarons."}}, "run_times": {"this_property": ["r²SCAN+U+rVV10 single point with band energies, 6 runs (44 atoms, 32 k-points, spin-polarised): from 5.6 min (bands at 20 k-points) to 17 min (bands at 160 k-points) on 16 vCPUs, summing to 81 min.", "BoltzTraP2, band interpolation and Boltzmann transport (44 atoms, 12 bands, 75 irreducible k-points): 3 s on 4 vCPUs (AMD EPYC).", "Together these used 21 vCPU-hours."]}}